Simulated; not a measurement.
{"formula": "Tl3CaCd2F9", "space_group": "P-3m1", "property": "electric field gradients and quadrupole couplings", "method": {"name": "r²SCAN", "program": "dft", "known_error": "In our tests on 74 crystals, 83 quadrupole couplings of various elements lay typically 10% from the measured ones, and within 25% four times in five, though small ones can be far off."}, "notes": ["The gradients are for atoms at rest. Vzz is the tensor's principal value of largest size. A coupling is the size of eQVzz/h, for the isotope's tabulated quadrupole moment Q (Stone, IAEA, INDC(NDS)-0833, 2021). A site's number counts its element's sites in the structure's order.", "Spin–orbit coupling is left out, which can move the gradients at and beside Tl. In our tests it moved some heavy elements' by next to nothing, and Bi's in Bi₂Se₃ by over half.", "We haven't compared a gradient at Tl1 and Tl2 with measurement, so the known error doesn't cover it.", "The remaining notes are on the crystal's structure and ground state.", "Without spin–orbit coupling, the gap in r²SCAN of a halide of Tl or Pb is typically about 10% too narrow.", "With spin–orbit coupling a gap in r²SCAN is usually too narrow, so it needn't be nearer the real one than the gap without."], "values": {"sites": {"Tl1": {"Vzz_1e21_V_per_m2": -1.21, "asymmetry": 0.0}, "Tl2": {"Vzz_1e21_V_per_m2": 0.083, "asymmetry": 0.0}, "Ca": {"Vzz_1e21_V_per_m2": -0.7, "asymmetry": 0.0, "Vzz_axis": "along c", "isotope": "43Ca", "quadrupole_coupling_size_MHz": 0.692, "highest_NQR_line_MHz": 0.148}, "Cd": {"Vzz_1e21_V_per_m2": 0.75, "asymmetry": 0.0}, "F1": {"Vzz_1e21_V_per_m2": 6.69, "asymmetry": 0.14}, "F2": {"Vzz_1e21_V_per_m2": 3.71, "asymmetry": 0.1}}}, "structure": {"cell": {"a": 6.248, "c": 7.674}, "sites": [["Tl", "1a", 0, 0, 0], ["Tl", "2d", "1/3", "2/3", 0.3126], ["Ca", "1b", 0, 0, 0.5], ["Cd", "2d", "1/3", "2/3", 0.83], ["F", "3e", 0.5, 0, 0], ["F", "6i", 0.1646, 0.8354, 0.6718]], "relaxed_in": "r²SCAN", "starting_structure": "a calculated one from the Alexandria database"}, "ground_state": {"method": "r²SCAN", "program": "dft", "energy_above_hull_meV_per_atom": 19, "magnetic_order": "none"}, "run_times": {"this_property": ["r²SCAN single point with electric field gradients (15 atoms, 144 k-points): 20 s on 4 vCPUs (Intel Xeon)."]}}